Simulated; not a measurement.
{"formula": "PbPa2O6", "space_group": "P-3m1", "property": "lattice thermal conductivity", "of": {"temperature_K": 300}, "method": {"name": "the phonons' Boltzmann equation with three-phonon, four-phonon and isotope scattering, and wave-like tunnelling between branches, on forces from r²SCAN", "program": "Our DFT code, phono3py 4.13 and FourPhonon 1.3, with our own scripts for the force constants", "known_error": "In our test of r²SCAN near 300 K on 7 crystals with such strongly damped phonons, it was typically a factor of 1.4 from the measured value, and mostly too low."}, "notes": ["The crystal is taken as perfectly ordered, and any mixing of its elements on one kind of site, as in a solid solution, would usually lower the conductivity, and greatly if their masses differ widely.", "The conductivity is a mean over directions, for the perfect lattice as it is at 0 K, whether or not that survives to this temperature.", "The force constants were fitted to the forces in 100 randomly displaced supercells, with Born charges found by perturbation theory in our DFT code with r²SCAN.", "The strongest bonds set the cubic forces' share, which says little of a loosely held atom.", "The carriers' medians are weighted by the heat that each mode carries, and that of the free path needn't be the product of the other two. These medians follow whichever modes still carry the heat, so more scattering can raise them.", "Branches are counted from the lowest at each wavevector.", "The phonons' mesh has 1,125 wavevectors, and a listed mode's share of the heat is that of all its equivalent wavevectors together. The modes nearest Γ also stand for the longer waves that the mesh misses, so their shares, and those of the lowest frequencies, depend on the mesh.", "Tunnelling between branches is in the conductivity, and is left out of the shares of the heat and of the medians.", "Pa is taken as one isotope, and the defects that radioactive decay leaves in a real crystal, which lower its conductivity, are left out.", "Wavevectors q are in the reciprocal axes of the conventional cell.", "The vibrations are calculated without spin–orbit coupling, which can shift them with such heavy atoms.", "The remaining notes are on the crystal's structure and ground state.", "Few compounds of Pa have been made, so a missing competing phase is likelier than usual.", "Where empty 5f levels set the gap, that in r²SCAN can be far narrower than a hybrid functional's, and we haven't tested it against measurement.", "With spin–orbit coupling a gap in r²SCAN is usually too narrow, so it needn't be nearer the real one than the gap without."], "caution": "Some of these results are doubtful; see the notes after them.", "structure": {"cell": {"a": 3.921, "c": 9.657}, "sites": [["Pb", "1a", 0, 0, 0], ["Pa", "2d", "1/3", "2/3", 0.3384], ["O", "2c", 0, 0, 0.2936], ["O", "2d", "1/3", "2/3", 0.127], ["O", "2d", "1/3", "2/3", 0.5751]], "relaxed_in": "r²SCAN", "starting_structure": "a guess, made by putting other elements into another crystal's structure, and relaxing or resizing it with learned potentials"}, "values": {"conductivity_W_per_m_K": 3.0, "conductivity_by_axis_W_per_m_K": {"a": 3.3, "b": 3.3, "c": 2.3}, "isotopically_pure_conductivity_W_per_m_K": 3.0, "conductivity_in_100_nm_grains_W_per_m_K": 2.5, "conductivity_by_axis_within_one_100_nm_grain_W_per_m_K": {"a": 2.8, "b": 2.8, "c": 1.8}, "frequency_below_which_heat_is_carried_in_100_nm_grains_cm-1": {"50%": 94, "90%": 417}, "percent_of_heat_by_the_lowest_three_branches_in_100_nm_grains": 38, "lattice_thermal_diffusivity_mm2_per_s": 1.2, "isochoric_heat_capacity_MJ_per_m3_K": 2.41, "heat_carriers": {"median_free_path_nm": 5.7, "median_speed_km_per_s": 2.2, "median_lifetime_ps": 3.1, "percent_of_heat_capacity_that_carries_half_the_heat": 3.2}, "frequency_below_which_heat_is_carried_cm-1": {"50%": 70, "90%": 383}, "percent_of_heat_by_frequency_cm-1": {"0 to 50": 42, "50 to 100": 18, "100 to 150": 11, "150 to 200": 4, "200 to 250": 5, "250 to 300": 4, "300 to 350": 4, "350 to 400": 2, "400 to 450": 4, "450 to 500": 3, "over 500": 2}, "percent_of_heat_by_branch": {"1": 20, "2": 15, "3": 14, "4": 7, "5": 4, "6": 3, "7 to 27": 37}, "modes_that_carry_the_most_heat": [{"branch": 1, "at": "q = (1/15, 0, 0)", "equivalent_wavevectors": 6, "frequency_cm-1": 15, "speed_km_per_s": 2.4, "lifetime_ps": 87, "percent_of_heat": 6.0}, {"branch": 3, "at": "q = (1/15, 0, 0)", "equivalent_wavevectors": 6, "frequency_cm-1": 31, "speed_km_per_s": 4.4, "lifetime_ps": 19, "percent_of_heat": 4.4}, {"branch": 2, "at": "q = (1/15, 0, 0)", "equivalent_wavevectors": 6, "frequency_cm-1": 18, "speed_km_per_s": 2.8, "lifetime_ps": 32, "percent_of_heat": 3.1}, {"branch": 2, "at": "q = (0, 1/15, 1/5)", "equivalent_wavevectors": 6, "frequency_cm-1": 27, "speed_km_per_s": 2.7, "lifetime_ps": 27, "percent_of_heat": 2.2}, {"branch": 1, "at": "q = (1/15, 0, 1/5)", "equivalent_wavevectors": 6, "frequency_cm-1": 20, "speed_km_per_s": 2.2, "lifetime_ps": 39, "percent_of_heat": 2.1}, {"branch": 1, "at": "q = (0, 1/15, 1/5)", "equivalent_wavevectors": 6, "frequency_cm-1": 20, "speed_km_per_s": 2.1, "lifetime_ps": 38, "percent_of_heat": 1.8}, {"branch": 3, "at": "q = (0, 0, 1/5)", "equivalent_wavevectors": 2, "frequency_cm-1": 32, "speed_km_per_s": 4.5, "lifetime_ps": 18, "percent_of_heat": 1.8}, {"branch": 2, "at": "q = (1/15, 1/15, 1/5)", "equivalent_wavevectors": 12, "frequency_cm-1": 32, "speed_km_per_s": 2.4, "lifetime_ps": 15, "percent_of_heat": 1.6}], "heat_capacity_weighted_anharmonic_linewidth_percent_of_frequency": 4.6, "cubic_forces_at_classical_thermal_displacements_percent_of_harmonic": 13, "four_phonon_percent_of_heat_carrying_phonons_scattering": 13, "tunnelling_percent_of_conductivity": 18}, "ground_state": {"method": "r²SCAN", "program": "our DFT code", "energy_above_hull_meV_per_atom": 0, "magnetic_order": "none"}, "repeats": [{"of": "the phonons' Boltzmann equation", "report": ["Lattice thermal conductivity at 300 K: 3.13 W/(m K), as a mean over directions. phono3py solved the phonons' Boltzmann equation with three-phonon and isotope scattering, and FourPhonon's rates of four-phonon scattering. The force constants were fitted to the forces of VASP's r²SCAN in 100 randomly displaced supercells, with Born charges found by perturbation theory in our DFT code with r²SCAN. VASP repeated the displaced supercells, on our DFT code's structure, and its restoring forces differ by 1.7%. The whole fit was made again, to its forces alone.", "It is 3.51 in the plane of a and b, and 2.38 along c.", "The heat capacity is 2.41 MJ/(m³ K). In displacements as large as classical thermal motion's, the cubic forces are 13% of the harmonic ones. The strongest bonds set that figure, which says little of a loosely held atom. Over all the modes, most of which carry little heat, the phonons' widths are on average 4.4% of their frequencies. Four-phonon collisions make 11% of the scattering of those that carry the heat.", "Half of the heat is carried by phonons below 68 cm⁻¹, and nine tenths below 373, in a spectrum that reaches 686. Half is carried by free paths of over 6.4 nm, in modes that hold 2.9% of the heat capacity. Half is carried by phonons that are faster than 2.2 km/s, and half by those that live longer than 3.6 ps. These medians follow whichever modes still carry the heat, so more scattering can raise them.", "It would be 12% higher without four-phonon scattering, the same with one isotope of each element, and 1% higher by relaxation times. Tunnelling between modes gives 16% of it, or 0.52 W/(m K), which is left out of the shares of the heat above. Our own correction for the longest sound waves, which phono3py's mesh samples poorly, gives 9% of it. In grains of 100 nm, whose walls scatter every phonon, it is 2.60 W/(m K), or 83% as much. That includes 0.52 W/(m K) of tunnelling, which was calculated again with the walls' scattering added to the modes' widths. Tunnelling isn't calculated again for the mean values without four-phonon scattering and with one isotope of each element, but is held at 0.52 W/(m K).", "At 300 K its phonons are strongly damped. Heat then also shifts their frequencies, which is left out, and can change the value by a third or more.", "Any Born charges are our DFT code's, and the same programs solved the Boltzmann equation for both."], "run_times": {"this_calculation": ["phono3py and FourPhonon, phonon Boltzmann transport with three-phonon scattering and randomly sampled four-phonon processes, after a fit of force constants to given forces (9 atoms, 1,125 three-phonon q-points): 4.1 min on 16 vCPUs (AMD EPYC)."]}}], "notes_on_the_results": {"notes": ["The conductivity would be 14% higher without four-phonon scattering, and 1% higher in the relaxation-time approximation.", "Our own correction for the longest sound waves, which phono3py's mesh samples poorly, gives 9% of the conductivity.", "The grains' walls are taken to scatter every phonon. The conductivity in grains includes 0.53 W/(m K) of tunnelling, which was calculated again with the walls' scattering added to the modes' widths. The values by axis within one grain include tunnelling.", "Tunnelling isn't calculated again for the mean values without four-phonon scattering and with one isotope of each element, but is held at 0.53 W/(m K).", "By the fitted force constants, the lowest optical mode at Γ is 52 cm⁻¹, moving the atoms mostly perpendicular to c, with 72% of its kinetic energy on Pb and 25% on Pa; and the lowest mode of the waves that double the cell, at A, is 41 cm⁻¹, moving the atoms mostly perpendicular to c, with 89% of its kinetic energy on Pa and 11% on O. A mode can be low because its atoms are heavy, so these shares needn't show which atom is held most loosely.", "At 300 K its phonons are strongly damped. Heat then also shifts their frequencies, which is left out, and can change the value by a third or more.", "A separate calculation of its harmonic spectrum, by frozen waves, found no imaginary mode at its own wavevectors."]}, "run_times": {"this_property": ["Our DFT code, r²SCAN single point, 102 runs: from 17 s (27 atoms, 2×2×2 k-mesh) to 91 s (45 atoms, 8 k-points) on 4 vCPUs (Intel Xeon), summing to 68 min.", "Our DFT code, r²SCAN single point, 2 runs (45 atoms, 10 k-points): 11 to 17 s each on 16 vCPUs (Intel Xeon).", "Our DFT code, r²SCAN DFPT permittivity and Born charges with their ground state (9 atoms, 144 k-points): 56 s on 16 vCPUs (Intel Xeon).", "phono3py and FourPhonon, phonon Boltzmann transport with three-phonon scattering and randomly sampled four-phonon processes, after a fit of force constants to given forces (9 atoms, 1,125 three-phonon q-points): 3.7 min on 16 vCPUs (AMD EPYC)."]}}